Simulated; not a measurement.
{"formula": "LaAsTe", "space_group": "Pnma", "property": "electric field gradients and quadrupole couplings", "method": {"name": "r²SCAN+rVV10", "program": "dft", "known_error": "In our tests on 74 crystals, 83 quadrupole couplings of various elements lay typically 10% from the measured ones, and within 25% four times in five, though small ones can be far off."}, "notes": ["The gradients are for atoms at rest. Vzz is the tensor's principal value of largest size. A coupling is the size of eQVzz/h, for the isotope's tabulated quadrupole moment Q (Stone, IAEA, INDC(NDS)-0833, 2021).", "Spin–orbit coupling is left out, which can move the gradients at and beside Te. In our tests it moved some heavy elements' by next to nothing, and Bi's in Bi₂Se₃ by over half.", "The remaining notes are on the crystal's structure and ground state.", "The ground state's two gaps alone don't show whether spin–orbit coupling has inverted the bands."], "caution": "The crystal's structure or ground state is in some doubt; see the notes after the results.", "structure": {"cell": {"a": 7.902, "b": 4.179, "c": 10.343}, "sites": [["La", "4c", 0.2233, 0.25, 0.1559], ["As", "4c", 0.0879, 0.25, 0.4615], ["Te", "4c", 0.0919, 0.25, 0.8491]], "relaxed_in": "r²SCAN+rVV10", "starting_structure": "a measured one from the Crystallography Open Database"}, "values": {"sites": {"La": {"Vzz_1e21_V_per_m2": -1.62, "asymmetry": 0.38, "isotope": "139La", "quadrupole_coupling_size_MHz": 8.05, "highest_NQR_line_MHz": 1.7}, "As": {"Vzz_1e21_V_per_m2": -30.2, "asymmetry": 0.38, "Vzz_axis": "at 89° to its shortest bond (to As)", "isotope": "75As", "quadrupole_coupling_size_MHz": 227, "highest_NQR_line_MHz": 116}, "Te": {"Vzz_1e21_V_per_m2": 5.53, "asymmetry": 0.06}}}, "ground_state": {"method": "r²SCAN+rVV10", "program": "dft", "energy_above_hull_meV_per_atom": 0, "magnetic_order": "none"}, "notes_on_the_results": {"notes": ["By Löwdin's projections, As's p orbital along the axis of Vzz holds 1.44 electrons, and the two across it 1.00 each on average. These counts move charge from anions to cations, so they compare only between sites with like neighbours, and to about 0.03 electron. In our tests such counts followed large changes of a gradient, but not always those of about 10%.", "The remaining notes are on the crystal's structure and ground state.", "In r²SCAN+rVV10, a gap as narrow as this crystal's is often half the real one, or less."]}, "run_times": {"this_property": ["r²SCAN+rVV10 single point with electric field gradients (12 atoms, 120 k-points): 26 s on 4 vCPUs (AMD EPYC).", "r²SCAN+rVV10 single point (12 atoms, 120 k-points): 35 s on 4 vCPUs (AMD EPYC).", "Together these used 4.1 vCPU-minutes."]}}